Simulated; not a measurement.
{"step": "Mo(PF3)2* → Mo(PF3)* + PF3*", "face": "Mo₅Si₃(110)", "about": "Part of a network of reactions for the thermal atomic layer deposition of Mo5Si3 on itself. The slab was cut from the crystal at rev-vdW-DF2's lattice (a = 9.661, c = 4.905 Å), and is 6.8 Å thick, with its lowest 39% of atoms held and Si outermost. In rev-vdW-DF2 it had the lowest surface energy of 18 endings of 3 low-index faces that aren't polar, each in its smallest cell, at chemical potentials midway between those of the film's equilibria with its two neighbouring solids. In rev-vdW-DF2's tests of this slab with Cl, CO and an adatom, a finer k-mesh than the energies' moved an energy of adsorption by up to 0.01 eV (0.7%), a wider cell (where the site was the same) by 0.010 eV (0.5%), and more held layers by 0.11 eV (5.8%), where the percentages are of those energies' mean size.", "method": "Plane-wave PAW DFT in our DFT code. rev-vdW-DF2 made the structures and vibrations, from starts that learned potentials proposed, and r²SCAN+rVV10, optB88-vdW and RPBE are single points on those structures. optB88-vdW is close kin to rev-vdW-DF2, so their agreement shows little, and RPBE has no dispersion, so it binds large fragments too weakly. A star marks what is adsorbed. Each fragment is alone in its cell on a clean face, where a film that grows is crowded and rough. Energies are electronic, with no zero-point energy unless they say so. The slab is Mo30Si24, with its lowest 21 atoms held, in a cell of 1.01 nm² by 25 Å, with a dipole correction. Its k-mesh is 2×2 shifted for structures and 3×3 for energies, which are extrapolated from a Gaussian smearing of 0.2 eV. Each energy had a search for lower electronic states. rev-vdW-DF2's also tested for a magnet, and the other methods have spin only where it found one. Wavenumbers are with the slab held still, so by the reduced mass the stretch of a bond to one of its atoms is too low, by up to about half where that atom is much the lighter. Reactants and products are each at their lowest found, and apart, from runs that aren't among those timed here. Atoms count as bonded within 1.22 times the sum of their covalent radii plus 0.1 Å, and hollows of different stacking aren't told apart.", "search": "The learned potential PET-MAD began 18 scans and 40 guesses with the bonds half made, and refined the lowest, which it also tried at 24 other places. Another learned potential climbed from 32 copies of the lowest tops. DFT tried 4 of the lowest paths, and a lower one may exist. Moves between sites and conformers are taken to be faster than the step. One calculator jumped between all these structures, which is the likely cause of any warning on its trajectory's energy.", "known_errors": ["Against 15 barriers of small molecules on Ru, Rh, Ir and NiAl, derived from measurements (three are those of functionals that match molecular beams, one of them RPBE), the mean absolute error was 0.41 eV (46% of the mean size) in rev-vdW-DF2, 0.50 (55%) in r²SCAN+rVV10, 0.35 (39%) in optB88-vdW and 0.16 (18%) in RPBE. On average rev-vdW-DF2 put the 7 from the gas 0.56 eV (77%) too low, the 5 splittings on the surface 0.29 eV (31%) too low and the 3 recombinations 0.28 eV (22%) too high. In rev-vdW-DF2, 29 differences between them of over 0.2 eV (0.87 on average) were 58% off, and 86% had the right sign. So rev-vdW-DF2 missed our pass mark (0.2 eV and 25%, with differences under 50% off and 85% right in sign). RPBE met it. Trends between faces are barely tested. No measured case had a halogen, a precursor or a large ligand, or was on Mo or a silicide.", "In all 26 whole reactions that were checked against tabulated enthalpies (of metal halides, carbonyls and RuO₄), all four methods put the way from the gaseous precursor to the film too far uphill, by a mean 1.6 to 1.9 eV a molecule (47% to 57% of the mean size). Their spread doesn't show this error, and how it's shared among the steps is unknown.", "A random 162 steps were searched again on PET-MAD alone, about three times as hard and from another seed. In rev-vdW-DF2 its top was over 0.1 eV lower (about 14% of a typical barrier) in 24, and that much higher in 11. Only 10 of the lower ones were converged saddles that lead to the products, and those were at most 0.5 eV lower.", "As a test of the program alone, VASP made r²SCAN+rVV10 single points on the same structures for 1099 steps of smaller fragments without spin. Its barriers differed from our DFT code's by a mean 0.004 eV (0.6% of their mean size), and by at most 0.03."], "outcome": "The top is a saddle that was converged on DFT's forces, with a negative curvature along its mode. DFT relaxations from its two sides gave the structures before and after it. Those could stop at 0.05 eV/Å, so either may be a shelf and no true minimum.", "top_above_the_reactants_eV": {"r²SCAN+rVV10": 1.92, "optB88-vdW": 1.73, "RPBE": 1.84}, "reaction_energy_eV": {"rev-vdW-DF2": 0.35, "r²SCAN+rVV10": 0.28, "optB88-vdW": 0.39, "RPBE": 0.58, "range": "0.30 eV, 75% of their mean size (0.11 eV without RPBE)", "signs": "agree"}, "rates": {"about": "By transition-state theory, at kT/h over the highest in free energy of the top and the two sides, with no tunnelling, diffusion or count of equivalent paths. Where two fragments meet, a constant is per site, and is to be multiplied by both coverages. The adsorbate's atoms vibrate harmonically on a rigid slab, with imaginary modes and those under 50 cm⁻¹ raised to that, which understates the entropy of what is loosely bound.", "°C": [200, 300, 400], "forward": {"rev-vdW-DF2_zero_point_change_to_the_top_eV": -0.02, "rev-vdW-DF2_prefactor_over_the_top_at_300_°C_per_s": "4.4e+12", "log10_rate_constant_per_s": {"rev-vdW-DF2": [-6.3, -3.0, -0.6], "r²SCAN+rVV10": [-7.7, -4.1, -1.6], "optB88-vdW": [-5.6, -2.4, -0.2], "RPBE": [-6.8, -3.4, -1.0], "range": [2.1, 1.7, 1.4], "range_without_RPBE": [2.1, 1.7, 1.4]}}, "backward": {"rev-vdW-DF2_zero_point_change_to_the_top_eV": 0.0, "rev-vdW-DF2_prefactor_over_the_top_at_300_°C_per_s": "1.2e+13", "log10_rate_constant_per_s": {"rev-vdW-DF2": [-2.3, 0.4, 2.3], "r²SCAN+rVV10": [-4.4, -1.3, 0.8], "optB88-vdW": [-1.2, 1.3, 3.1], "RPBE": [-0.4, 2.0, 3.7], "range": [4.0, 3.3, 2.9], "range_without_RPBE": [3.2, 2.6, 2.3]}}}, "in_rev-vdW-DF2": {"apart": {"Mo(PF3)2*": "Mo to 3 Mo and 3 Si", "Mo(PF3)*": "Mo to 3 Mo and 3 Si; P to 1 Mo", "PF3*": "P to 1 Mo"}, "along_the_path": {"before": {"eV_against_the_top_on_the_structures_mesh": -1.57, "parting_Mo1–P3_Å": 2.93, "bonded": "Mo to 3 Mo and 3 Si; P to 1 Mo"}, "top": {"eV_against_the_top_on_the_structures_mesh": 0.0, "parting_Mo1–P3_Å": 5.71, "bonded": "Mo to 1 Mo and 3 Si; P to 1 Mo"}, "after": {"eV_against_the_top_on_the_structures_mesh": -1.4, "parting_Mo1–P3_Å": 6.13, "bonded": "Mo to 3 Mo and 3 Si; P to 1 Mo"}}, "at_the_top": {"bonds_to_the_slab_Å": {"Mo1–Mo(s)": [2.35], "Mo1–Si(s)": [2.4, 2.8, 2.94], "P3–Mo(s)": [2.36]}, "own_bonds_Å": {"F2–P3": 1.59, "P3–F4": 1.59, "P3–F5": 1.59, "Mo1–P7": 2.39, "F6–P7": 1.59, "P7–F8": 1.59, "P7–F9": 1.59}, "bader_charge_e": -0.19, "bader_charges_e": {"Mo1": 0.32, "F2": -0.81, "P3": 2.17, "F4": -0.81, "F5": -0.8, "F6": -0.81, "P7": 2.15, "F8": -0.79, "F9": -0.81}, "work_function_eV": {"clean": 4.92, "with_it": 5.07}, "d_band_centre_of_the_bonded_atoms_when_clean_eV": -0.32, "largest_move_of_a_slab_atom_Å": 0.27, "wavenumbers_cm-1": "17i 22 38 40 48 57 64 122 134 184 186 192 196 198 227 333 337 340 360 463 483 766 781 783 789 798 800", "structure_Å": "Mo1 0.00 0.00 1.09; F2 2.17 -4.27 2.13; P3 3.64 -4.39 1.53; F4 4.02 -5.80 2.15; F5 4.34 -3.52 2.66; F6 -2.82 1.88 2.26; P7 -1.94 0.56 2.38; F8 -1.59 0.70 3.92; F9 -3.15 -0.46 2.54; Si(s) -2.22 0.07 -0.83; Mo(s) 0.47 -0.72 -1.10; Si(s) 1.04 1.95 0.15; Si(s) 2.63 0.02 0.13; Mo(s) 4.04 -3.93 -0.75"}}, "notes_on_the_results": {"doubts": ["Mo(PF3)* has a ligand that touches its Mo only by another atom than the usual P, which is 3.36 Å away."]}, "run_times": ["a search for a fragment's poses with the learned potential PET-MAD (63 atoms): 629 s on 16 vCPUs (Intel Xeon).", "a search for a step's saddles with the learned potential PET-MAD (63 atoms): 1,164 s on 16 vCPUs (AMD EPYC).", "rev-vdW-DF2 search for a saddle and its ends in our DFT code, with the learned potential PET-MAD choosing the steps, 2 runs (63 atoms): 208 to 2,570 s each on 16 vCPUs (AMD EPYC).", "rev-vdW-DF2 relaxation of a slab in our DFT code (54 atoms): 20 s on 16 vCPUs (AMD EPYC).", "rev-vdW-DF2 single point on a slab in our DFT code, with a search for lower electronic states, 3 runs (54 to 63 atoms): 17 to 333 s each on 16 vCPUs (AMD EPYC, Intel Xeon).", "r²SCAN+rVV10 single point on a slab in our DFT code, with a search for lower electronic states, 2 runs (54 to 63 atoms): 51 to 163 s each on 16 vCPUs (AMD EPYC, Intel Xeon).", "optB88-vdW single point on a slab in our DFT code, with a search for lower electronic states, 2 runs (54 to 63 atoms): 32 to 41 s each on 16 vCPUs (AMD EPYC, Intel Xeon).", "RPBE single point on a slab in our DFT code, with a search for lower electronic states, 2 runs (54 to 63 atoms): 38 to 41 s each on 16 vCPUs (Intel Xeon).", "searches for saddles and their ends with a learned potential, and not DFT (63 atoms): 36 s on one shared H100.", "rev-vdW-DF2 force constants of an adsorbate by finite differences in our DFT code, 2 runs (63 atoms): 321 to 403 s each on 16 vCPUs (Intel Xeon)."]}